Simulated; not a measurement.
{"formula": "Mn3FeN3", "space_group": "P6_3/mmc", "property": "Bader charges", "method": {"name": "r²SCAN, with Bader's analysis of the density", "program": "our DFT code", "known_error": "In our tests on over 100 crystals, our DFT code's and VASP's mean charges of an element differed by 0.01 e in the median, and by about 0.3 e at most, in perchlorates, where our DFT code's match a calculation with all the electrons."}, "notes": ["A Bader charge is not an oxidation state: in a salt it's usually smaller, and in an alloy it also counts how the atoms share the space.", "Our own script averages the atoms' charges, and gives any maximum of the density on a bond between two like atoms of a non-metal or metalloid to those atoms.", "Electrons between the atoms, as in an electride, count as an atom's unless the density has a maximum there.", "The remaining notes are on the crystal's structure and ground state.", "r²SCAN can give a metal moments that are too large, or that the real one lacks, and can choose the wrong order.", "r²SCAN's large moments on Mn made several metals' volumes over 5% too large in our tests.", "r²SCAN puts the magnetic metals Cr, Fe and Co too low in energy beside many of their compounds, so this crystal's energy above the hull may be too high."], "caution": "The crystal's structure or ground state is in some doubt; see the notes after the results.", "structure": {"cell": {"a": 6.91, "c": 3.933}, "sites": [["Mn", "6h", 0.8335, 0.667, 0.25], ["Fe", "2c", "1/3", "2/3", 0.25], ["N", "6h", 0.1751, 0.3502, 0.25]], "relaxed_in": "r²SCAN", "starting_structure": "a calculated one from the Materials Project"}, "values": {"mean_charges_e": {"Mn": 1.27, "Fe": 0.85, "N": -1.55}, "mean_basin_volumes_Å3": {"Mn": 10.8, "Fe": 12.3, "N": 12.1}}, "ground_state": {"method": "r²SCAN", "program": "our DFT code", "energy_above_hull_meV_per_atom": 90, "magnetic_order": "antiferromagnetic"}, "notes_on_the_results": {"notes": ["The remaining notes are on the crystal's structure and ground state.", "In its magnetic order, a distortion shifts atoms by up to 0.08 Å, which is averaged out in the structure that is given."]}, "run_times": {"this_property": ["Our DFT code, r²SCAN single point with Bader charges (28 atoms, 7×7×7 k-mesh, spin-polarised): 64 s on 16 vCPUs (Intel Xeon)."]}}